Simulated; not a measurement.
{"formula": "Hf4AlC2Bi", "space_group": "P-6m2", "property": "electric field gradients and quadrupole couplings", "method": {"name": "r²SCAN", "program": "dft", "known_error": "In our tests on 74 crystals, 83 quadrupole couplings of various elements lay typically 10% from the measured ones, and within 25% four times in five, though small ones can be far off."}, "notes": ["The gradients are for atoms at rest. Vzz is the tensor's principal value of largest size. A coupling is the size of eQVzz/h, for the isotope's tabulated quadrupole moment Q (Stone, IAEA, INDC(NDS)-0833, 2021, and for Bi arXiv:2503.19488). A site's number counts its element's sites in the structure's order. The gradients are calculated with harder PAW data than usual, which can change the gradients at elements other than Bi by about a tenth.", "Spin–orbit coupling is left out, which can move the gradients at and beside Hf and Bi. In our tests it moved some heavy elements' by next to nothing, and Bi's in Bi₂Se₃ by over half."], "caution": "Some of these results are doubtful; see the notes after them.", "structure": {"cell": {"a": 3.342, "c": 14.312}, "sites": [["Hf", "2g", 0, 0, 0.3305], ["Hf", "2h", "1/3", "2/3", 0.1607], ["Al", "1a", 0, 0, 0], ["C", "2i", "2/3", "1/3", 0.2475], ["Bi", "1d", "1/3", "2/3", 0.5]], "relaxed_in": "r²SCAN", "starting_structure": "a calculated one from the Open Quantum Materials Database"}, "values": {"sites": {"Hf1": {"Vzz_1e21_V_per_m2": 11.4, "asymmetry": 0.0, "isotope": "177Hf", "quadrupole_coupling_size_MHz": 932, "highest_NQR_line_MHz": 200}, "Hf2": {"Vzz_1e21_V_per_m2": 7.26, "asymmetry": 0.0, "isotope": "177Hf", "quadrupole_coupling_size_MHz": 592, "highest_NQR_line_MHz": 127}, "Al": {"Vzz_1e21_V_per_m2": -5.47, "asymmetry": 0.0, "isotope": "27Al", "quadrupole_coupling_size_MHz": 19.4, "highest_NQR_line_MHz": 5.82}, "C": {"Vzz_1e21_V_per_m2": 0.19, "asymmetry": 0.0}, "Bi": {"Vzz_1e21_V_per_m2": -44.1, "asymmetry": 0.0, "Vzz_axis": "along c", "isotope": "209Bi", "quadrupole_coupling_size_MHz": 450, "highest_NQR_line_MHz": 75.0}}}, "ground_state": {"method": "r²SCAN", "program": "dft", "energy_above_hull_meV_per_atom": 50, "magnetic_order": "none"}, "notes_on_the_results": {"notes": ["By Löwdin's projections, Bi's p orbital along the axis of Vzz holds 1.31 electrons, and the two across it 1.08 each on average. These counts move charge from anions to cations, so they compare only between sites with like neighbours, and to about 0.03 electron. In our tests such counts followed large changes of a gradient, but not always those of about 10%.", "At Hf1, Hf2, Al and C, a coarser mesh of k-points may change the gradient by up to a quarter, or by 0.04 × 10²¹ V/m² where it is small."]}, "run_times": {"this_property": ["r²SCAN single point with electric field gradients (8 atoms, 3,456 k-points, 800 eV cutoff): 52 s on 16 vCPUs (AMD EPYC).", "r²SCAN single point with electric field gradients (8 atoms, 1,805 k-points, 800 eV cutoff): 1.7 min on 4 vCPUs (AMD EPYC).", "r²SCAN single point (8 atoms, 900 k-points): 48 s on 4 vCPUs (AMD EPYC).", "Together these used 24 vCPU-minutes."]}}